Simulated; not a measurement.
{"formula": "Sc5Mg2Pt2In", "space_group": "P4/mbm", "property": "optical response and colour of a metal", "method": {"name": "r²SCAN", "program": "dft", "known_error": "In our tests on 21 metals, its reflectance near 633 nm missed the measured one by 4 percentage points in the median, but by 19 to 28 in copper, TiN and AuAl₂, and in an earlier test by 38 in VN."}, "notes": ["The spectrum is that of independent particles, without local fields or spin–orbit coupling. The free electrons' damping isn't calculated, but taken as 0.1 eV. The transitions between bands are smeared by 0.1 eV, and their lifetimes, which would smooth peaks and dips, are left out.", "A reflectance is a flat surface's at normal incidence, and the colour is that of its mirror reflection in daylight. They and ε are means over polarisations. The film is free-standing and has that mean ε, and the sunlight is AM1.5G. The sphere is far smaller than the wavelength, and a value for a range is a mean over photon energy.", "The lowest plasmon is taken as the first energy at which ε₁ rises through zero with an ε₂ under 2, or under 5 if that zero is sharp. The strongest peak of energy loss can lie far higher. Over 8 eV ε₁ often grazes zero, so the plasmon can be many eV wide, and another zero could have counted. Its energy hasn't been tested against measurement."], "structure": {"cell": {"a": 11.409, "c": 3.458}, "sites": [["Sc", "2c", 0, 0.5, 0.5], ["Sc", "8j", 0.0699, 0.2065, 0.5], ["Mg", "4g", 0.1742, 0.6742, 0], ["Pt", "4g", 0.3717, 0.8717, 0], ["In", "2a", 0, 0, 0]], "relaxed_in": "r²SCAN", "starting_structure": "a calculated one from the Alexandria database"}, "values": {"unscreened_plasma_energy_of_free_electrons_eV": 2.84, "least_unscreened_plasma_energy_over_polarisations_eV": 2.1, "polarisation_of_plasmon_and_onset": "along c", "lowest_plasmon_eV": 12.38, "interband_onset_eV": null, "reflectance_percent": {"450 nm": 48, "550 nm": 50, "633 nm": 49, "650 nm": 49}, "permittivity_at_633_nm": {"ε1": 0.32, "ε2": 15}, "interband_ε2": {"0.5 eV": 84, "0.75 eV": 37, "1 eV": 31, "1.25 eV": 21, "1.5 eV": 15, "2 eV": 15, "3 eV": 9.0, "5 eV": 10}, "colour_CIELAB": {"L*": 76, "a*": -2, "b*": 2, "C*": 3}, "sunlight_absorbed_by_an_opaque_piece_percent": 44, "daylight_through_a_10_nm_film_percent": 29, "width_of_hyperbolic_range_eV": 0.0, "absorption_of_a_small_sphere_in_water_um2_per_um3": {"400 to 700 nm": 21, "700 to 1350 nm": 7.3}, "mean_interband_ε2_from_800_to_2500_nm": 33}, "ground_state": {"method": "r²SCAN", "program": "dft", "energy_above_hull_meV_per_atom": 65, "magnetic_order": "none"}, "notes_on_the_results": {"notes": ["The free electrons' plasma energy is 2.84 eV (2.1 across c and 3.9 along c). The plasmon is given for light polarised along c, where the crystal conducts best. That polarisation's ε₁ first rises through zero at 1.90 eV, but with an ε₂ of 12 that is too damped to count as a plasmon. The lowest zero that is sharp, or has little loss, is the plasmon at 12.38 eV.", "Up to 8 eV, the mean ε₂ of the transitions between bands has a local peak of 9.8 at 4.9 eV. For light polarised along c, the ε₂ of the transitions between bands is already over 1 at 0.3 eV, the lowest energy that is looked at, so no onset is given. A clear window, in which it stays under 1 just above the plasmon, is looked for only where the plasmon lies under 5 eV.", "At 633 nm, depending on the polarisation, it reflects 50% across c and 46% along c, a contrast of 4 points.", "The absorption of a small sphere of it in water has no strong, clear peak between 0.5 and 5 eV, but rises to 52 μm² per μm³ by 5 eV. The sphere's plasmon needs ε₁ near −3.5 and a small ε₂.", "From 4.17 eV to 4.82 eV, ε₁ is negative for one polarisation and positive for another, and that is the widest of several such stretches. But to count as hyperbolic it has to be larger in size than ε₂ in both, and no such range is 0.05 eV wide. Within that stretch it comes nearest at 4.48 eV, where ε is 1.4 + 8.9i across c and −1.3 + 9.2i along c."]}, "run_times": {"this_property": ["r²SCAN single point with independent-particle optics (20 atoms, 144 k-points, 72-point k-mesh for the optics, 323 bands, k·p interpolation between the k-points): 5.4 min on 4 vCPUs (Intel Xeon)."]}}